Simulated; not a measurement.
{"formula": "VSb2", "space_group": "C2/m", "property": "magnetic ordering temperature, exchange couplings and magnons", "method": {"name": "r²SCAN linear response, with a classical Monte Carlo", "program": "The DFT code and UppASD 6.0.2"}, "notes": ["The spins are turned slightly, with all the electrons free to relax, and the energy is mapped on E = −Σ J e·e over pairs of unit vectors, so a positive J favours parallel spins.", "The model leaves out anisotropy, which can hold a collinear order against a small gain.", "The Curie–Weiss temperature is much rougher than an ordering temperature, and can have the wrong sign where couplings compete.", "A coupling's neighbours are the number of such pairs that an atom of its first site has, on average.", "The values leave out spin–orbit coupling."], "caution": "Some of these results are doubtful; see the notes after them.", "values": {"neel_temperature_K": null, "mean_field_temperature_K": null, "curie_weiss_temperature_K": -310, "model_keeps_the_order": false, "magnon_bandwidth_meV": null, "mean_spins_by_hirshfeld_partitioning_μB": {"V": 0.71}, "chief_couplings": [{"pair": "V–V", "distance_Å": 3.02, "neighbours": 1, "spins": "opposed", "J_meV": -3.52}, {"pair": "V–V", "distance_Å": 3.6, "neighbours": 2, "spins": "parallel", "J_meV": -5.09}, {"pair": "V–V", "distance_Å": 4.7, "neighbours": 2, "spins": "opposed", "J_meV": -6.21}, {"pair": "V–V", "distance_Å": 4.7, "neighbours": 2, "spins": "parallel", "J_meV": 0.82}, {"pair": "V–V", "distance_Å": 4.8, "neighbours": 2, "spins": "parallel", "J_meV": -1.64}, {"pair": "V–V", "distance_Å": 5.35, "neighbours": 4, "spins": "opposed", "J_meV": -2.02}, {"pair": "V–V", "distance_Å": 7.07, "neighbours": 1, "spins": "opposed", "J_meV": -5.55}, {"pair": "V–V", "distance_Å": 7.8, "neighbours": 2, "spins": "opposed", "J_meV": -1.79}]}, "structure": {"cell": {"a": 10.068, "b": 3.597, "c": 8.104, "beta": 120.79}, "sites": [["V", "4i", 0.1507, 0, 0.1903], ["Sb", "4i", 0.1534, 0, 0.5423], ["Sb", "4i", 0.4054, 0, 0.1077]], "relaxed_in": "r²SCAN", "starting_structure": "a calculated one from the Open Quantum Materials Database"}, "ground_state": {"method": "r²SCAN", "program": "dft", "energy_above_hull_meV_per_atom": 88, "magnetic_order": "antiferromagnetic"}, "notes_on_the_results": {"notes": ["The state that began with all its spins parallel has lost its moments, and lies 5.8 meV per spin above this order in r²SCAN, which is far less than parallel spins do in the model. So its spins don't follow the model, and none of these values can be relied on.", "In this calculation it is a metal. The spins of V are given the atoms' own moments, by Hirshfeld's partitioning, since the DFT code's figure for the moment that turns with each is much smaller, or of the other sign. The magnons depend on that choice, and are rough.", "All of one atom's couplings add up to: V +21.8 meV. In such a sum each counts as positive where it favours this order. The model fades them out between 12 and 24 Å, and each sum is of the faded ones, though the chief couplings are given whole. In the model, parallel spins lie 51 meV per spin above this order, with the structure held.", "Cooled in UppASD, the model ends in a spiral or canted state, 1.2 meV per spin below this order. That gain is 10.2% of the cooled state's energy. In that state the V–V pairs at 3.60 Å that are parallel in this order have a mean cosine of −0.96, and the V–V pairs at 5.35 Å that are opposed in this order have a mean cosine of 0.00.", "In a classical Monte Carlo (UppASD) the cooled state orders at 52 K, against 93 K in mean field. Since that state isn't the collinear order that was calculated, neither of its temperatures is given as a value. Couplings from small turns may not hold so far from the calculated order, so they suggest only that turning some spins would lower it. Moments this small change their size as they turn, which the model leaves out, so the temperatures may be wrong by a factor of two or more.", "The response is on a k-mesh of 384 points, with a smearing of 0.1 eV.", "A metal's distant couplings converge slowly. In our test on 142 metals of up to 16 atoms, by the force theorem, a k-mesh 1.5 times as fine, with the couplings faded out by 36 Å, changed the mean-field temperature by a median 1%. It changed those stiffnesses and magnon speeds that we would give as values by a median 3%, and one in ten by over 14%, and it reversed the order's stability against small turns in 9 of the metals.", "The remaining notes are on the crystal's structure and ground state.", "Another structure of this formula, one built by analogy with a form of CrSb₂, in space group Pnnm, lies 33 meV per atom below the crystal.", "Only some starts reach its moments, and DFT often gives such a metal moments that the real one lacks, so this one's may not be real."]}, "run_times": {"this_property": ["r²SCAN single point (12 atoms, 60 k-points, spin-polarised, light settings): 15 s on 4 vCPUs (AMD EPYC).", "r²SCAN single point with exchange couplings (12 atoms, 384 k-points, spin-polarised): 10 min on 16 vCPUs (Intel Xeon).", "UppASD, classical Heisenberg Monte Carlo temperature scan with the model's ground state (4 spins and 1,856 couplings per cell, supercells of some thousands of spins): 14 min on 2 vCPUs (AMD EPYC).", "Together these used 3.2 vCPU-hours."]}}